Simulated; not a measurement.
{"formula": "Cu2ZnSnSe4", "space_group": "I-4", "property": "point defect", "of": {"defect": "N on Se's site"}, "method": {"name": "HSE06 supercell at one k-point, with the atoms relaxed from where r²SCAN left them after a search in PBEsol, and corrected for its size, with r²SCAN's changes of energy in a larger supercell of 96 atoms", "program": "VASP 6.6.1, with our DFT code for the band gap and the permittivities, and pydefect 0.10.1 for the correction", "known_error": "Only two deep acceptors' levels were checked, which were 0.06 and 0.13 eV deeper than measured; those tests had no larger supercell, no relaxation in the hybrid and no host whose gap r²SCAN closes."}, "notes": ["Charges from +1 to −1 were calculated, in a supercell of 48 atoms whose images lie 10.7 Å apart. There, at one mean-value k-point, away from Γ, VASP relaxed 22 defect structures with PBEsol, and then, with r²SCAN, the best at each charge that the defect held. A relaxation stops, often at its first step in the second functional, once it is predicted to gain under 4 meV more in the first or 8 meV in the second, and that gain is counted. One that runs out of steps may have up to 50 meV left. The size correction (after Kumagai and Oba) uses a static permittivity of 13.8 to 13.9 by axis, from our DFT code's perturbation theory with r²SCAN. That functional gives this crystal a direct gap of only 0.07 eV, so the permittivity is a rough one, from a coarse k-mesh that avoids the points of high symmetry.", "Only the nearest neighbours are listed, so longer bonds may be left out.", "The values leave out spin–orbit coupling.", "The remaining notes are on the crystal's structure and ground state.", "r²SCAN puts Cu's and Ag's filled d levels too high, so such a compound's gap is typically 0.6 to 1.1 eV too narrow, and can close."], "caution": "Some of these results are doubtful; see the notes after them.", "values": {"host_band_gap_eV": 1.0, "stable_charges": [0, -1], "transition_levels": [{"charges": "0/-1", "above_valence_band_eV": null, "below_conduction_band_eV": null}]}, "structure": {"cell": {"a": 5.699, "c": 11.383}, "sites": [["Cu", "2a", 0, 0, 0], ["Cu", "2c", 0, 0.5, 0.25], ["Zn", "2b", 0, 0, 0.5], ["Sn", "2d", 0, 0.5, 0.75], ["Se", "8g", 0.2332, 0.2591, 0.1201]], "relaxed_in": "r²SCAN", "starting_structure": "a calculated one from the Materials Project"}, "ground_state": {"method": "r²SCAN", "program": "our DFT code", "energy_above_hull_meV_per_atom": 6, "magnetic_order": "none"}, "notes_on_the_results": {"notes": ["VASP then relaxed the perfect cell and four of the defect's structures in HSE06, on the same lattice. The perfect cell's atoms moved by up to 0.04 Å, which gained 0.13 eV, and the defect's structures were given the same moves beforehand. The valence-band top is the perfect cell's highest level, moved by r²SCAN's step from its k-point to the true top. The gap of 1.00 eV is HSE06's by our DFT code on r²SCAN's structure, plus the 0.22 eV by which relaxing widened it at the cell's k-point.", "A carrier that is widely spread in r²SCAN isn't shown to be localised in the hybrid. In so small a cell its exchange with itself and the size correction then make its level too deep, so that isn't settled. In our tests such acceptors came out 0.15 to 0.35 eV deeper than measured.", "With r²SCAN, VASP also relaxed the states that are stable or nearly so in a larger supercell, of 96 atoms whose images lie 13.4 Å apart, and corrected them likewise. That changed their energies by −0.01 eV at −1. HSE06 wasn't run in that cell, and its energies at those charges are given the same changes.", "As the Fermi level rises through the gap, the defect's charge goes from 0 to −1. (0/−1) isn't settled, and came out 0.14 eV above the valence-band top and 0.86 eV below the conduction-band bottom. No positive state was found to be stable in the gap.", "Counting from the valence-band top, the study from r²SCAN's energies, in HSE06's gap of 0.78 eV on r²SCAN's structure, has (0/−1) shallow, about 0.027 eV from the valence-band top by a hydrogen-like model.", "At a charge of −1, it has 1 Zn at 1.96 Å, 2 Cu at 1.98 Å and 1 Sn at 2.03 Å, where Se had 2 Cu at 2.43 Å, 1 Zn at 2.45 Å and 1 Sn at 2.55 Å. At a charge of 0, with one unpaired electron and 52% of the atoms' spin on two Cu and one N, it has 2 Cu at 1.98 Å, 1 Zn at 1.97 Å and 1 Sn at 2.05 Å, where Se had 2 Cu at 2.43 Å, 1 Zn at 2.45 Å and 1 Sn at 2.55 Å.", "The defect's own relaxation in HSE06 gained 0.04 eV at +1, 0.03 eV at 0 and 0.01 eV at −1."]}, "run_times": {"this_property": ["Our DFT code, r²SCAN single point (8 atoms, 4×4×4 k-mesh): 9 s on 4 vCPUs (AMD EPYC).", "Our DFT code, HSE06 single point with band energies, 2 runs (8 atoms, 75 k-points): 54 s (bands at 1 k-point) and 71 s (bands at 3 k-points) on 16 vCPUs (AMD EPYC).", "Our DFT code, HSE06 single point (8 atoms, 75 k-points): 39 s on 16 vCPUs (AMD EPYC).", "Our DFT code, r²SCAN single point with band energies (8 atoms, 5×5×5 k-mesh, bands at 4 k-points): 10 s on 4 vCPUs (AMD EPYC).", "Our DFT code, r²SCAN DFPT permittivity and Born charges with their ground state (8 atoms, 4×4×4 k-mesh): 3.3 min on 16 vCPUs (AMD EPYC).", "Our DFT code, r²SCAN DFPT Γ-point phonons with their ground state (8 atoms, 4×4×4 k-mesh): 13 min on 16 vCPUs (AMD EPYC).", "pydefect, finite-size charge corrections, 24 runs: 2 to 4 s each on 4 vCPUs, summing to 54 s.", "Its runs, timed or not, include those on the perfect crystal, and the semilocal search for the defect's structures."]}}